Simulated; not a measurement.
{"formula": "TiNb2Se6", "space_group": "C2/m", "property": "orbital make-up of the electronic states", "method": {"name": "r²SCAN+rVV10, with Löwdin's projections of the states", "program": "our DFT code", "known_error": "In our tests on 61 crystals, our DFT code and VASP agreed within 0.05 eV on a centre and 1 point on a share nine times in ten, but another choice of orbitals often changes a share by 10 to 60% of itself, and typically moves a centre by 0.1 eV, or by 0.3 for an early metal's d and 0.7 for a metal's p."}, "notes": ["Our DFT code projects the states on free atoms' orbitals, made orthogonal by Löwdin's method, and our own script averages over energy, so counts and shares are approximate.", "A shell's centre is the mean energy of the middle 80% of its filled states, over all its element's atoms, and its marks are the means around their 10% and 90% points. Its count includes its share of the bonds, so a formally empty shell has one too.", "Energies are from the Fermi level, and states are counted down to −17 eV. A shell may have gaps between its marks, so its centre is a mean and needn't be a level. Weight in a distant band can pull a mark far out, and the centre too.", "Densities of states are of both spins, and are converged to about 5%, except beside narrow peaks and in dips. Those at the Fermi level are averaged over about 0.1 eV, so beside a steep edge they take in its tail.", "The rest of the states lies in shells that aren't named, such as most elements' outer s, or in no orbital, as between the atoms. Most metals' empty p shells aren't projected on, so their neighbours' counts and shares take in part of that weight.", "These states are calculated without spin–orbit coupling, which would split Se 4p."], "structure": {"cell": {"a": 13.815, "b": 3.501, "c": 8.689, "beta": 109.46}, "sites": [["Ti", "2a", 0, 0, 0], ["Nb", "4i", 0.3305, 0, 0.6631], ["Se", "4i", 0.0249, 0, 0.3058], ["Se", "4i", 0.3122, 0, 0.3563], ["Se", "4i", 0.3615, 0, 0.9755]], "relaxed_in": "r²SCAN+rVV10", "starting_structure": "a calculated one from the Alexandria database"}, "values": {"filled_shells": {"Ti 3d": {"electrons_per_atom": 2.7, "centre_eV": -2.95, "lower_mark_eV": null, "upper_mark_eV": -0.8}, "Nb 4d": {"electrons_per_atom": 4.1, "centre_eV": null, "lower_mark_eV": null, "upper_mark_eV": -0.5}, "Se 4p": {"electrons_per_atom": 4.4, "centre_eV": -3.34, "lower_mark_eV": -5.2, "upper_mark_eV": -1.5}}, "states_at_the_fermi_level_per_eV_per_atom": 0.56, "mean_states_per_eV_per_atom_in_ranges_from_the_fermi_level": {"−1.5 to 0 eV": 0.33, "−0.3 to 0 eV": 0.44, "0 to 0.3 eV": 0.61, "0 to 1.5 eV": 0.68}, "shares_at_the_fermi_level_percent": {"Nb 4d": 56, "Se 4p": 27, "Ti 3d": 13, "the rest": 4}, "states_at_the_fermi_level_per_eV_per_atom_of_its_element": {"Ti 3d": 0.68, "Nb 4d": 1.41, "Se 4p": 0.23}}, "ground_state": {"method": "r²SCAN+rVV10", "program": "our DFT code", "energy_above_hull_meV_per_atom": 35, "magnetic_order": "none"}, "notes_on_the_results": {"notes": ["Part of Nb 4d lies far down, among the s bands, which pull its lower mark down to −8.6 eV, and can pull its centre too, which comes out at −3.33 eV, so neither is given as a value.", "Part of Ti 3d lies far down, among the s bands, which pull its lower mark down to −7.2 eV, so that isn't given as a value.", "Within 1.5 eV of the Fermi level the density of states, per eV and atom and averaged over about 0.1 eV, is highest (1.25) at the upper end of that range. Within 1.5 eV of the Fermi level it is lowest (0.21) at −0.85 eV."]}, "run_times": {"this_property": ["Our DFT code, r²SCAN+rVV10 single point with density of states (9 atoms, 605 k-points, 2,888-point k-mesh for the density of states): 65 s on 16 vCPUs (AMD EPYC)."]}}